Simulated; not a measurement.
{"formula": "Bi3FeO6", "space_group": "Cmc2_1", "property": "orbital make-up of the electronic states", "method": {"name": "r²SCAN+U (U = 2.5 eV on Fe), with Löwdin's projections of the states", "program": "our DFT code", "known_error": "In our tests on eleven compounds of Cr to Ni, VASP's U, which acts on other orbitals than our DFT code's, gave the d states 1 to 9 points more of the valence edge, in one made the lowest empty state another band's, and moved the d states' centre up by up to 0.4 eV and the anion's p down by up to 0.6 in the five where those were compared, while another choice of orbitals often changes a share by 10 to 60% of itself."}, "notes": ["Our DFT code projects the states on free atoms' orbitals, made orthogonal by Löwdin's method, and our own script averages over energy, so counts and shares are approximate.", "A shell's centre is the mean energy of the middle 80% of its filled states, over all its element's atoms, and its marks are the means around their 10% and 90% points. Its count includes its share of the bonds, so a formally empty shell has one too.", "What a shell has below the lowest energy that is counted, as in the 2s bands of N, O and F, is left out, so its count can be short.", "Energies are from the valence-band top, and states are counted down to −12 eV, or −17 for Bi 6s. A shell may have gaps between its marks, so its centre is a mean and needn't be a level. Weight in a distant band can pull a mark far out, and the centre too.", "The U lowers the filled states of the shell that it acts on and raises the empty ones, so these figures depend on its size.", "The shares of the highest filled and the lowest empty state are means over any states that are degenerate with them. Those within 0.3 eV can differ, since a flatter band nearby can outweigh that state.", "The rest of the states lies in shells that aren't named, such as most elements' outer s, or in no orbital, as between the atoms. Most metals' empty p shells aren't projected on, so their neighbours' counts and shares take in part of that weight.", "These states are calculated without spin–orbit coupling, which would split Bi 6p.", "The remaining notes are on the crystal's structure and ground state.", "In our tests on oxides, the gap in r²SCAN with a U missed measured ones by 0.5 eV on average, and was about as often too wide as too narrow.", "With spin–orbit coupling a gap in r²SCAN+U is usually too narrow, so it needn't be nearer the real one than the gap without.", "r²SCAN+U can choose the wrong magnetic order, or give one to a crystal that really has none."], "values": {"filled_shells": {"Bi 6s": {"electrons_per_atom": 1.8, "centre_eV": -8.35, "lower_mark_eV": -10.3, "upper_mark_eV": -0.8}, "Bi 6p": {"electrons_per_atom": 1.3, "centre_eV": -3.8, "lower_mark_eV": -5.3, "upper_mark_eV": -1.6}, "Fe 3d": {"electrons_per_atom": 5.7, "centre_eV": -5.46, "lower_mark_eV": -6.5, "upper_mark_eV": -1.6}, "O 2p": {"electrons_per_atom": 5.0, "centre_eV": -2.7, "lower_mark_eV": -5.6, "upper_mark_eV": -0.7}}, "shares_within_0.3_eV_of_the_valence_band_top_percent": {"O 2p": 73, "Bi 6s": 14, "Fe 3d": 6, "Bi 6p": 5, "the rest": 2}, "shares_within_0.3_eV_of_the_conduction_band_bottom_percent": {"Fe 3d": 75, "Bi 6p": 11, "O 2p": 10, "the rest": 5}, "shares_of_the_highest_filled_state_percent": {"O 2p": 73, "Bi 6s": 15, "Fe 3d": 6, "Bi 6p": 4, "the rest": 2}, "shares_of_the_lowest_empty_state_percent": {"Fe 3d": 58, "Bi 6p": 24, "O 2p": 7, "Bi 6s": 1, "the rest": 10}}, "structure": {"cell": {"a": 9.512, "b": 11.786, "c": 5.503}, "sites": [["Bi", "4a", 0, 0.1028, 0], ["Bi", "8b", 0.193, 0.3836, -0.0132], ["Fe", "4a", 0, 0.3063, 0.54], ["O", "4a", 0, 0.2744, 0.2079], ["O", "4a", 0, 0.4421, 0.7199], ["O", "8b", 0.1526, 0.034, 0.252], ["O", "8b", 0.1631, 0.2468, 0.7009]], "relaxed_in": "r²SCAN+U (U = 2.5 eV on Fe)", "starting_structure": "a calculated one from the Alexandria database"}, "ground_state": {"method": "r²SCAN+U", "program": "our DFT code", "energy_above_hull_meV_per_atom": 70, "magnetic_order": "antiferromagnetic"}, "run_times": {"this_property": ["Our DFT code, r²SCAN+U single point with density of states (20 atoms, 80 k-points, 640-point k-mesh for the density of states, spin-polarised): 4.1 min on 16 vCPUs (Intel Xeon)."]}}